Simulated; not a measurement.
{"formula": "ZnS", "space_group": "P6_3mc", "property": "spontaneous polarisation and its reversal", "method": {"name": "r²SCAN, by the Berry phase along a path from a relaxed non-polar structure, at 0 K", "program": "The DFT code, with our own scripts for that structure, the path, the branch and the barrier", "known_error": "The error of these figures isn't known, since our tests against measurement counted no such run."}, "notes": ["Of six far references that were found, DFT was given only the two that a learned potential, PET-OMat, chose after relaxing each itself. No value here is the potential's.", "The search can miss a real ferroelectric, as in our tests it did NaNO₂, which reverses by turning its groups.", "The remaining notes are on the crystal's structure and ground state.", "The gap in r²SCAN is typically 20 to 30% too narrow, by our tests."], "caution": "Some of these results are doubtful; see the notes after them.", "values": {"spontaneous_polarisation_μC_per_cm2": null, "switching_barrier_upper_bound_meV_per_atom": null, "polar_well_depth_upper_bound_meV_per_atom": null, "ideal_switching_field_upper_bound_MV_per_cm": null}, "structure": {"cell": {"a": 3.811, "c": 31.137}, "sites": [["Zn", "2a", 0, 0, 0], ["Zn", "2a", 0, 0, 0.2002], ["Zn", "2b", "1/3", "2/3", 0.1001], ["Zn", "2b", "1/3", "2/3", 0.4001], ["Zn", "2b", "1/3", "2/3", 0.8001], ["S", "2a", 0, 0, 0.0749], ["S", "2a", 0, 0, 0.2751], ["S", "2b", "1/3", "2/3", 0.1752], ["S", "2b", "1/3", "2/3", 0.475], ["S", "2b", "1/3", "2/3", 0.8751]], "relaxed_in": "r²SCAN", "starting_structure": "a measured one from the Crystallography Open Database"}, "ground_state": {"method": "r²SCAN", "program": "dft", "energy_above_hull_meV_per_atom": 0, "magnetic_order": "none"}, "notes_on_the_results": {"notes": ["This run failed a check, so its figures are only in these notes, as calculated, and aren't given as values. The route that was found is so long and so high that it says little of the crystal's own polarisation.", "The polarisation came out as 63.7 μC/cm², along +c. The polarisation is the change from the reference, a non-polar structure halfway to the reversed crystal, on the one branch that the Berry phase follows over 11 points of a path from there to the crystal, which are interpolated and not relaxed. It is the charge that this route carries, and one that moves other atoms, or turns whole molecules, can give another size or the opposite sign.", "Relaxed with its symmetry held, the reference has space group C2/c, and came out 371 meV per atom above the crystal.", "With its own axes and origin, it has a = 3.844 Å, b = 7.068 Å, c = 31.725 Å and beta = 92.66°, with Zn at 4a (0, 0, 0), Zn at 8f (0.1841, 0.2824, 0.0887), Zn at 8f (0.2273, 0.0273, 0.6905), S at 4c (0.25, 0.25, 0), S at 8f (0.1859, 0.0433, 0.5946) and S at 8f (0.2288, 0.3544, 0.6944).", "From the reference to the crystal, the crystal's sites move along the polarisation by Zn1 +0.42, Zn2 +1.14, Zn3 +0.78, Zn4 +0.48, Zn5 +1.08, S1 0.00, S2 +0.18, S3 +0.17, S4 −0.17 and S5 −0.18 Å, measured from the mean of the S atoms. The largest shift in any direction is 1.57 Å, of Zn.", "Barrier to reversal: 371 meV per atom, since the reference is the top of the path. Another route could be easier.", "Ideal switching field: 72.2 MV/cm, from the path's steepest slope of the energy against the polarisation, with the whole crystal turning over at once. Real crystals switch at far lower fields, by moving the walls between domains, if they don't break down first.", "The path has a gap at every point that was calculated, and the reference's is 1.11 eV.", "Another reference, in space group P6_3/mmc, lies 171 meV per atom above the crystal, so the polar well is at most that deep. Its unrelaxed path's barrier is 377 meV per atom. It gives the same polarisation.", "The search found only far references, which take a large shear, or a shift of over 1.2 Å for some atom or 0.56 Å as a root mean square. A real crystal may well not switch by so long a route.", "A path with a barrier of over 300 meV per atom doesn't show that a field could reverse the crystal."]}, "run_times": {"this_property": ["The learned potential PET-OMat, screening of polarisation-switching paths (20 atoms, 6 paths): 43 s on 4 vCPUs (AMD EPYC).", "r²SCAN relaxation, 6 runs (20 atoms): from 7 s (36 k-points, 2 steps) to 22 s (36 k-points, 12 steps) on 16 vCPUs, summing to 70 s.", "r²SCAN single point with band energies, 5 runs (20 atoms, 36 k-points): from 7 s (bands at 16 k-points) to 13 s (bands at 56 k-points) on 16 vCPUs, summing to 51 s.", "r²SCAN single point with band energies, 4 runs (20 atoms, 36 k-points): from 13 s (bands at 11 k-points) to 19 s (bands at 10 k-points) on 4 vCPUs (AMD EPYC), summing to 63 s.", "r²SCAN single point with Berry-phase polarisation, 20 runs (20 atoms, 98 k-points): 54 s to 2.2 min each on 16 vCPUs, summing to 24 min.", "r²SCAN single point with Berry-phase polarisation (20 atoms, 98 k-points): 1.7 min on 4 vCPUs (AMD EPYC).", "Together these used 7.2 vCPU-hours."]}}